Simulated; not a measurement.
{"fragment": "Ni(CO)4", "formula": "NiC4O4", "face": "NiAl(110)", "about": "Part of a network of reactions for the thermal atomic layer deposition of NiAl on itself. The slab was cut from the crystal at rev-vdW-DF2's lattice (a = 2.881 Å), and is 6.2 Å thick, with its lowest 50% of atoms held and Al and Ni outermost. In rev-vdW-DF2 it had the lowest surface energy of 8 endings of 5 low-index faces that aren't polar, each in its smallest cell, at chemical potentials midway between those of the film's equilibria with its two neighbouring solids. In rev-vdW-DF2's tests of this slab with Cl, CO and an adatom, a finer k-mesh than the energies' moved an energy of adsorption by up to 0.02 eV (1.2%), a wider cell (where the site was the same) by 0.01 eV (1.1%), and more held layers by 0.04 eV (2.9%), where the percentages are of those energies' mean size.", "method": "Plane-wave PAW DFT. rev-vdW-DF2 made the structures and vibrations, from starts that learned potentials proposed, and r²SCAN+rVV10, optB88-vdW and RPBE are single points on those structures. optB88-vdW is close kin to rev-vdW-DF2, so their agreement shows little, and RPBE has no dispersion, so it binds large fragments too weakly. A star marks what is adsorbed. Each fragment is alone in its cell on a clean face, where a film that grows is crowded and rough. Energies are electronic, with no zero-point energy unless they say so. The slab is Al32Ni32, with its lowest 32 atoms held, in a cell of 0.94 nm² by 27.5 Å, with a dipole correction. Its k-mesh is 2×2 shifted for structures and 3×3 for energies, which are extrapolated from a Gaussian smearing of 0.2 eV. Each energy had a search for lower electronic states. rev-vdW-DF2's also tested for a magnet, and the other methods have spin only where it found one. Free molecules and solids were relaxed in rev-vdW-DF2 too, in cells and meshes of their own, and each method has one cutoff for them and the slab. Atoms count as bonded within 1.22 times the sum of their covalent radii plus 0.1 Å, and hollows of different stacking aren't told apart. Wavenumbers are with the slab held still, so by the reduced mass the stretch of a bond to one of its atoms is too low, by up to about half where that atom is much the lighter.", "search": "The learned potential PET-MAD relaxed 112 starts, which were made by bringing the free molecule down onto the face, so a form that lies behind a barrier isn't among them. It then tried 96 changes to the lowest. Another learned potential relaxed 144 more starts. DFT relaxed 7 of the proposed structures. Its state came from none of those searches' starts, but from a second search or a saddle's descent.", "known_errors": ["Against 9 binding energies of H, O and small molecules on Ru, Rh and Ir, derived from measurements, the mean absolute error was 0.33 eV (29% of the mean size) in rev-vdW-DF2, 0.49 (43%) in r²SCAN+rVV10, 0.33 (29%) in optB88-vdW and 0.29 (25%) in RPBE. In rev-vdW-DF2, all of them were too strong. RPBE's error is mostly that of NH₃ and two alkanes, which it binds too weakly or not at all. In rev-vdW-DF2, 7 differences between them of over 0.2 eV (0.61 on average) were 25% off, and 100% had the right sign. So rev-vdW-DF2 missed our pass mark (0.2 eV and 25%, with differences under 50% off and 85% right in sign). Trends between faces are barely tested. No measured case had a halogen, a precursor or a large ligand, or was on Mo or a compound.", "In all 26 whole reactions that were checked against tabulated enthalpies (of metal halides, carbonyls and RuO₄), all four methods put the way from the gaseous precursor to the film too far uphill, by a mean 1.6 to 1.9 eV a molecule (47% to 57% of the mean size). Their spread doesn't show this error, and how it's shared among the steps is unknown.", "A random 75 early fragments were searched again, about three times as hard and from another seed. In rev-vdW-DF2 that found a state over 0.1 eV lower (3% of a mean formation energy) in 6 of them, by at most 0.8 eV. The larger ones among them had had about 50 to 65 starts on PET-MAD, where later ones have 112."], "first_starts_that_became_something_else_on_PET-MAD": {"Ni(CO)3* + CO*": 3}, "adsorption_energy_eV": {"reaction": "Ni(CO)4(g) → Ni(CO)4*", "rev-vdW-DF2": -1.73, "r²SCAN+rVV10": -2.12, "optB88-vdW": -1.66, "RPBE": -0.4, "range": "1.72 eV, 116% of their mean size (0.46 eV without RPBE)", "signs": "agree"}, "formation_energy_eV": {"reaction": "Ni(solid) + 4 CH4(g) + 4 H2O(g) → Ni(CO)4* + 12 H2(g)", "rev-vdW-DF2": 6.43, "r²SCAN+rVV10": 7.2, "optB88-vdW": 6.11, "RPBE": 7.82, "range": "1.71 eV, 25% of their mean size (1.09 eV without RPBE)", "signs": "agree"}, "desorption": {"about": "Whole, by detailed balance with an ideal gas, assuming that every collision sticks with no barrier, on 15 sites a nm². It may react sooner. The adsorbate's atoms vibrate harmonically on a rigid slab, with imaginary modes and those under 50 cm⁻¹ raised to that, which understates the entropy of what is loosely bound.", "°C": [200, 300, 400], "rev-vdW-DF2_zero_point_change_on_adsorbing_eV": -0.0, "free_energy_of_adsorption_at_10_Pa_eV": {"rev-vdW-DF2": [-0.41, -0.15, 0.12], "r²SCAN+rVV10": [-0.81, -0.54, -0.28], "optB88-vdW": [-0.35, -0.08, 0.18]}, "log10_rate_constant_per_s": {"rev-vdW-DF2": [-0.6, 2.5, 4.6], "r²SCAN+rVV10": [-4.8, -1.0, 1.6], "optB88-vdW": [0.1, 3.0, 5.1], "range": [4.9, 4.0, 3.5]}, "unbound_at_this_structure_or_too_weakly_bound_for_a_rate_in": ["RPBE"]}, "in_rev-vdW-DF2": {"bonded": "Ni to 2 Al and 2 Ni; C to 1 Ni (×2)", "bonds_to_the_slab_Å": {"Ni1–Ni(s)": [2.53, 2.53], "Ni1–Al(s)": [2.68, 2.7], "C4–Ni(s)": [1.8], "C6–Ni(s)": [1.79]}, "own_bonds_Å": {"Ni1–C2": 1.81, "C2–O3": 1.15, "Ni1–C4": 2.15, "C4–O5": 1.17, "Ni1–C6": 2.17, "C6–O7": 1.17, "Ni1–C8": 1.81, "C8–O9": 1.15}, "bader_charge_e": -0.86, "bader_charges_e": {"Ni1": 0.16, "C2": 0.93, "O3": -1.09, "C4": 0.75, "O5": -1.1, "C6": 0.75, "O7": -1.1, "C8": 0.93, "O9": -1.09}, "work_function_eV": {"clean": 4.89, "with_it": 5.15}, "d_band_centre_of_the_bonded_atoms_when_clean_eV": -1.53, "largest_move_of_a_slab_atom_Å": 0.36, "wavenumbers_cm-1": "41 41 44 73 78 79 105 114 118 141 164 279 284 323 368 395 404 411 423 435 444 471 476 1851 1856 2017 2046", "poses_and_their_eV_above_it_on_the_structures_mesh": [["Ni to 2 Al and 2 Ni; C to 1 Ni (×2)", 0.0], ["Ni to 1 Ni; C to 1 Al and 1 Ni; O to 1 Al", 1.2], ["no bond to the slab", 1.44]], "structure_Å": "Ni1 0.00 0.00 1.86; C2 -1.22 0.85 2.90; O3 -1.92 1.33 3.67; C4 1.25 1.75 1.77; O5 1.62 2.29 2.75; C6 -1.24 -1.78 1.77; O7 -1.62 -2.31 2.74; C8 1.18 -0.84 2.95; O9 1.86 -1.33 3.73; Al(s) 1.63 -1.15 0.04; Al(s) -1.60 1.13 0.03; Ni(s) -0.99 -1.43 0.02; Ni(s) 1.02 1.41 0.02"}, "run_times": ["a search for a fragment's poses with the learned potential PET-MAD (73 atoms): 738 s on 16 vCPUs (AMD EPYC).", "relaxations with a learned potential, and not DFT (73 atoms): 25 s on one shared H100.", "rev-vdW-DF2 relaxation of a slab, 8 runs (64 to 73 atoms): 23 to 395 s each on 16 vCPUs (AMD EPYC).", "rev-vdW-DF2 single point on a slab, with a search for lower electronic states, 3 runs (64 to 73 atoms): 13 to 182 s each on 16 vCPUs (AMD EPYC).", "r²SCAN+rVV10 single point on a slab, with a search for lower electronic states, 2 runs (64 to 73 atoms): 83 to 89 s each on 16 vCPUs (AMD EPYC).", "optB88-vdW single point on a slab, with a search for lower electronic states, 2 runs (64 to 73 atoms): 24 to 41 s each on 16 vCPUs (AMD EPYC).", "RPBE single point on a slab, with a search for lower electronic states, 2 runs (64 to 73 atoms): 21 to 54 s each on 16 vCPUs (AMD EPYC, Intel Xeon).", "rev-vdW-DF2 force constants of an adsorbate by finite differences in the DFT code, 2 runs (73 atoms): 301 to 414 s each on 16 vCPUs (AMD EPYC, Intel Xeon)."]}